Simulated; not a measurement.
{"formula": "Ba2CuZn3Ge4", "space_group": "P-4m2", "property": "electric field gradients and quadrupole couplings", "method": {"name": "r²SCAN", "program": "dft", "known_error": "In our tests on 74 crystals, 83 quadrupole couplings of various elements lay typically 10% from the measured ones, and within 25% four times in five, though small ones can be far off."}, "notes": ["The gradients are for atoms at rest. Vzz is the tensor's principal value of largest size. A coupling is the size of eQVzz/h, for the isotope's tabulated quadrupole moment Q (Stone, IAEA, INDC(NDS)-0833, 2021). A site's number counts its element's sites in the structure's order."], "caution": "Some of these results are doubtful; see the notes after them.", "structure": {"cell": {"a": 4.47, "c": 10.601}, "sites": [["Ba", "2g", 0, 0.5, 0.2453], ["Cu", "1a", 0, 0, 0], ["Zn", "1b", 0.5, 0.5, 0], ["Zn", "2g", 0, 0.5, 0.6317], ["Ge", "1c", 0.5, 0.5, 0.5], ["Ge", "1d", 0, 0, 0.5], ["Ge", "2g", 0, 0.5, 0.8774]], "relaxed_in": "r²SCAN", "starting_structure": "a calculated one from the Alexandria database"}, "values": {"sites": {"Ba": {"Vzz_1e21_V_per_m2": 2.6, "asymmetry": 0.96, "isotope": "137Ba", "quadrupole_coupling_size_MHz": 14.8, "highest_NQR_line_MHz": 8.47}, "Cu": {"Vzz_1e21_V_per_m2": -0.43, "asymmetry": 0.0, "Vzz_axis": "along c", "isotope": "63Cu", "quadrupole_coupling_size_MHz": 2.3, "highest_NQR_line_MHz": 1.15}, "Zn1": {"Vzz_1e21_V_per_m2": -0.93, "asymmetry": 0.0, "isotope": "67Zn", "quadrupole_coupling_size_MHz": 2.75, "highest_NQR_line_MHz": 0.826}, "Zn2": {"Vzz_1e21_V_per_m2": -1.5, "asymmetry": 0.08, "isotope": "67Zn", "quadrupole_coupling_size_MHz": 4.41, "highest_NQR_line_MHz": 1.32}, "Ge1": {"Vzz_1e21_V_per_m2": -14.5, "asymmetry": 0.0, "isotope": "73Ge", "quadrupole_coupling_size_MHz": 68.7, "highest_NQR_line_MHz": 11.5}, "Ge2": {"Vzz_1e21_V_per_m2": -14.5, "asymmetry": 0.0, "isotope": "73Ge", "quadrupole_coupling_size_MHz": 68.7, "highest_NQR_line_MHz": 11.5}, "Ge3": {"Vzz_1e21_V_per_m2": 2.67, "asymmetry": 0.38, "isotope": "73Ge", "quadrupole_coupling_size_MHz": 12.7, "highest_NQR_line_MHz": 2.09}}}, "ground_state": {"method": "r²SCAN", "program": "dft", "energy_above_hull_meV_per_atom": 45, "magnetic_order": "none"}, "notes_on_the_results": {"notes": ["At Cu, a coarser mesh of k-points changes the gradient by 11%.", "By Löwdin's projections, Cu's d orbitals hold 9.73 electrons, and dxy + dx²−y² − (dxz + dyz)/2 − dz² is +0.01, with z along the axis of Vzz. These counts move charge from anions to cations, so they compare only between sites with like neighbours, and to about 0.03 electron. A positive imbalance makes Vzz more positive, but uneven p orbitals, which aren't counted, often outweigh it.", "At Ba, Zn1, Zn2, Ge1, Ge2 and Ge3, a coarser mesh of k-points may change the gradient by up to a quarter, or by 0.04 × 10²¹ V/m² where it is small.", "Where the asymmetry is near 1, Vzz's sign and axis say little."]}, "run_times": {"this_property": ["r²SCAN single point with electric field gradients (10 atoms, 1,960 k-points): 32 s on 16 vCPUs (AMD EPYC).", "r²SCAN single point with electric field gradients (10 atoms, 864 k-points): 62 s on 4 vCPUs (AMD EPYC).", "r²SCAN single point (10 atoms, 432 k-points): 53 s on 4 vCPUs (AMD EPYC).", "Together these used 16 vCPU-minutes."]}}